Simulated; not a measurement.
{"reaction": "SiH2I2 + H2O → SiH2I(OH) + HI", "what": "Exchange of I in diiodosilane with H2O, in the gas", "ligands": {"OH": "hydroxo"}, "about": "Each species is calculated as one uncharged molecule in vacuum, in its lowest form found, whatever its form in a real solid, liquid or vapour. Molecules are chosen to fill series, and some have never been made.", "series": ["Exchange of X in SiH2X2 with H2O, in the gas", "Exchange of I in SiH2I2 with a co-reactant, in the gas"], "method": {"program": "The DFT code, in Gaussian basis sets, with all electrons and scalar relativity (X2C).", "structures": "Shapes, conformers and spins were searched with the learned potential OrbMol-v2. The lowest few of each spin were then relaxed in PBE0-D3(BJ), which also gave the harmonic vibrations. That used x2c-TZVPPall on C and H, and the energies' basis on other atoms.", "energies": "Single points on those structures, each with a search for lower electronic states, in x2c-TZVPPall (quadruple zeta from K on) with added diffuse functions, and with no counterpoise correction. Open shells are unrestricted, and so is a singlet where that lowers it. Each species has the spin that is lowest in ωB97M-V, which is the main method. ωB97M(2) is a double hybrid.", "CCSD(T)": "On restricted Hartree–Fock orbitals, in x2c-TZVPPall, plus MP2's change on going to x2c-QZVPPall with added diffuse functions. Hf to Hg instead have cc-pwCVTZ-PP and cc-pwCVQZ-PP, with core potentials. The valence is correlated, with any shells just under it, and the rest is frozen. It isn't extrapolated to a complete basis.", "thermal_terms": "An ideal gas at 1 bar, of rigid rotors with PBE0-D3(BJ)'s unscaled harmonic vibrations. The entropy of modes under about 100 cm⁻¹ is damped by Grimme's formula. Only one conformer counts, so entropies and free energies of floppy molecules are rough. All the methods share these terms, and the spin–orbit shift.", "charges_and_bond_orders": "Intrinsic charges and spin populations come from the DFT code's own form of intrinsic atomic orbitals, and bond orders are Wiberg–Mayer indices in similar orbitals.", "spin_orbit_coupling": "Its shift is that of self-consistent two-component PBE0, in a triple-zeta basis with spin–orbit core potentials on heavy atoms. A light degenerate radical has its first-order lowering instead, and a free F, Cl or Br atom has its hydride's shift plus that lowering (an atom's from the DFT code's built-in PBE atom)."}, "check_against_measurements": "On 30 measured exchange enthalpies (nearly all the mean, per ligand, of replacing all of a centre's halides, methyls or hydrides with HF or water), ωB97M-V is off by a mean of 5 kJ/mol (11%), and passes the marks that were set beforehand. Its changes between like molecules are 19% off, and 58 of the 58 clear ones have the right sign. The other methods' mean errors are PBE0-D3(BJ) 15% on 32, r²SCAN-D4 10% on 32, ωB97M(2) 9.7%, CCSD(T) 7.6%. Cases that the two ωB97M functionals were probably fitted to don't count for those.", "check_of_the_search": "Of 139 random reactions that were searched again, with 2.5 times the effort and other random starts, 0 of 263 species and 2 of 32 saddles came out over 4 kJ/mol lower. The largest fall in a barrier was 41 kJ/mol (13%). The reaction enthalpies moved by a mean of 0.1 kJ/mol (0.04%). That leaves out 1 whose repeat hadn't ended.", "products_less_reactants": {"enthalpy_at_298_K_kJ_per_mol": {"ωB97M-V": -20.5, "PBE0-D3(BJ)": -8.3, "r²SCAN-D4": -19.2, "ωB97M(2)": -17.7, "CCSD(T)": -19.4}, "agreement": "The 5 values agree on its sign. They span 12 kJ/mol, or 59% of ωB97M-V's.", "its_parts_kJ_per_mol": {"ωB97M-V electronic energy": -12.0, "spin–orbit shift": 0.2, "PBE0-D3(BJ) zero-point energy": -7.4, "heating to 298 K": -1.2}, "PBE0-D3(BJ)_entropy_at_298_K_J_per_mol_K": 8, "ωB97M-V_Gibbs_energy_at_1_bar_kJ_per_mol": {"298 K": -23, "500 K": -25, "700 K": -28}, "D3(BJ)_dispersion's_part_of_PBE0's_value_kJ_per_mol": 3.8}, "barrier": {"path": "One step, in the reactant's spin, in which one molecule of the co-reactant binds to the centre, and passes a hydrogen to the leaving ligand's donor atom. No other mechanism was searched, and one may be faster. Any complex of the two reactants isn't calculated here. Where a Lewis acid meets a base such as NH3 or H2O, the barrier from their complex can be higher by 100 kJ/mol or more.", "search": "It's the lowest found in 16 tries with the learned potential OrbMol-v2, refined in PBE0-D3(BJ). It was followed downhill to both sides in PBE0-D3(BJ) too.", "check_against_measurements": "This kind of step is unchecked, as the check had no such case. A check on 9 measured activation energies (of β-hydride elimination from alkyls of B, Al and Ga, and of the decay of SiH4, Si2H6 and GeH4) missed its marks, as only 5 gave a saddle in PBE0. With ωB97M-V added for such saddles, 9 of the same cases give one, and ωB97M-V is off by a mean of 10 kJ/mol (6.3%), and most on Si2H6, whose saddle lies under its products. Its changes between like molecules are 83% off, and too few are clear for a verdict.", "from_the_separate_reactants_to_the_saddle_without_tunnelling": {"enthalpy_at_298_K_kJ_per_mol": {"ωB97M-V": 41.4, "PBE0-D3(BJ)": 38.3, "r²SCAN-D4": 33.7, "ωB97M(2)": 46.1, "CCSD(T)": 49.9}, "agreement": "The 5 values agree on its sign. They span 16 kJ/mol, or 39% of ωB97M-V's.", "its_parts_kJ_per_mol": {"ωB97M-V electronic energy": 43.4, "spin–orbit shift": 0.7, "PBE0-D3(BJ) zero-point energy": 3.1, "heating to 298 K": -5.9}, "PBE0-D3(BJ)_entropy_at_298_K_J_per_mol_K": -149, "ωB97M-V_Gibbs_energy_at_1_bar_kJ_per_mol": {"298 K": 86, "500 K": 116, "700 K": 146}, "D3(BJ)_dispersion's_part_of_PBE0's_value_kJ_per_mol": -6.2}, "saddle_in_PBE0-D3(BJ)": {"imaginary_wavenumber_cm⁻¹": 97, "breaking": [{"bond": "O–H", "length_Å": 1.057, "order": 0.55}, {"bond": "Si–I", "length_Å": 3.046, "order": 0.31}], "forming": [{"bond": "I–H", "length_Å": 2.113, "order": 0.31}, {"bond": "Si–O", "length_Å": 1.778, "order": 0.55}], "moving_hydrogen's_intrinsic_charge_e": 0.34, "centre's_intrinsic_charge_e": 0.8, "atoms_Å": "Si 0.000 0.000 0.000; H 1.405 -0.229 -0.332; H -0.473 1.153 0.767; I 0.823 -0.889 2.795; I -1.155 0.270 -2.187; O -0.809 -1.533 0.392; H -0.552 -1.690 1.405; H -1.729 -1.651 0.116"}}, "rates": {"method": "Transition-state theory for this one path, with no tunnelling or recrossing, for a free precursor molecule in 100 Pa of the co-reactant. It's capped where the step or its reverse would outrun the collisions of hard spheres 5 Å across. Where the two bind by over about 90 kJ/mol, most of the precursor can be held as their complex, and reacts more slowly than this. It's the forward rate alone, in the high-pressure limit, so a small molecule at a reactor's pressure can be far slower, and a surface far faster. The rates aren't checked against measurements, and an error of 10 kJ/mol changes one 8-fold at 300 °C. The methods share their entropies, whose error can be tenfold too, and isn't in the spread.", "200 °C": {"log10_of_the_rate_per_s": {"ωB97M-V": -2.4, "PBE0-D3(BJ)": -2.0, "r²SCAN-D4": -1.5, "ωB97M(2)": -2.9, "CCSD(T)": -3.3}, "spread_across_methods_in_powers_of_ten": 1.8, "in_ωB97M-V": {"set_by": "the saddle", "ΔH_kJ_per_mol": 41, "log10_of_the_prefactor_of_exp(−ΔH/RT)_per_s": 2.1}}, "300 °C": {"log10_of_the_rate_per_s": {"ωB97M-V": -1.5, "PBE0-D3(BJ)": -1.2, "r²SCAN-D4": -0.8, "ωB97M(2)": -2.0, "CCSD(T)": -2.3}, "spread_across_methods_in_powers_of_ten": 1.5, "in_ωB97M-V": {"set_by": "the saddle", "ΔH_kJ_per_mol": 41, "log10_of_the_prefactor_of_exp(−ΔH/RT)_per_s": 2.2}}, "400 °C": {"log10_of_the_rate_per_s": {"ωB97M-V": -0.9, "PBE0-D3(BJ)": -0.7, "r²SCAN-D4": -0.3, "ωB97M(2)": -1.3, "CCSD(T)": -1.6}, "spread_across_methods_in_powers_of_ten": 1.3, "in_ωB97M-V": {"set_by": "the saddle", "ΔH_kJ_per_mol": 42, "log10_of_the_prefactor_of_exp(−ΔH/RT)_per_s": 2.3}}}, "species": [{"species": "SiH2I2", "name": "diiodosilane", "formula": "H2I2Si", "spin": "singlet", "starts_relaxed": {"by the learned potential": 16, "by DFT, until clearly higher": 3}, "in_PBE0-D3(BJ)": {"bonds_to_the_centre": [{"ligand": "H", "count": 2, "distances_Å": {"Si–H": 1.477}, "bond_order": 0.91, "relaxed_force_constant_N_per_m": 291, "ligand's_intrinsic_charge_e": -0.1}, {"ligand": "I", "count": 2, "distances_Å": {"Si–I": 2.431}, "bond_order": 1.0, "relaxed_force_constant_N_per_m": 188, "ligand's_intrinsic_charge_e": -0.15}], "angles_degrees": {"H–Si–H": [112], "H–Si–I": [108], "I–Si–I": [112]}, "centre's_charge_e": {"intrinsic": 0.5, "Bader": 2.46}, "dipole_moment_D": 0.81, "highest_filled_level_eV": -7.76, "orbital_gap_eV": 6.26, "zero_point_energy_kJ_per_mol": 49.0, "entropy_at_298_K_J_per_mol_K": 326, "strongest_harmonic_infrared_bands_[cm⁻¹,km/mol]": [[402, 82], [789, 325], [922, 105], [2246, 54], [2265, 41]], "atoms_Å": "Si 0.000 0.000 0.000; H 1.064 -0.823 -0.610; H 0.408 1.413 0.136; I -0.463 -0.875 2.220; I -1.961 -0.096 -1.434"}}, {"species": "H2O", "name": "water", "formula": "H2O", "smiles": "O", "spin": "singlet"}, {"species": "SiH2I(OH)", "name": "hydroxyiodosilane", "formula": "H3IOSi", "spin": "singlet", "starts_relaxed": {"by the learned potential": 24, "by DFT, until clearly higher": 3}, "in_PBE0-D3(BJ)": {"bonds_to_the_centre": [{"ligand": "H", "count": 2, "distances_Å": {"Si–H": 1.48}, "bond_order": 0.89, "relaxed_force_constant_N_per_m": 286, "ligand's_intrinsic_charge_e": -0.15}, {"ligand": "I", "count": 1, "distances_Å": {"Si–I": 2.447}, "bond_order": 0.97, "relaxed_force_constant_N_per_m": 181, "ligand's_intrinsic_charge_e": -0.22}, {"ligand": "OH", "count": 1, "distances_Å": {"Si–O": 1.635}, "bond_order": 0.81, "relaxed_force_constant_N_per_m": 482, "ligand's_intrinsic_charge_e": -0.44}], "angles_degrees": {"H–Si–H": [112], "H–Si–I": [106, 109], "H–Si–O": [106, 112], "I–Si–O": [111]}, "centre's_charge_e": {"intrinsic": 0.92, "Bader": 2.78}, "dipole_moment_D": 1.26, "highest_filled_level_eV": -7.72, "orbital_gap_eV": 7.14, "zero_point_energy_kJ_per_mol": 84.2, "entropy_at_298_K_J_per_mol_K": 316, "strongest_harmonic_infrared_bands_[cm⁻¹,km/mol]": [[830, 92], [871, 474], [957, 85], [2236, 87], [3932, 109]], "atoms_Å": "Si 0.000 0.000 0.000; H -0.277 1.355 -0.529; H -1.028 -0.447 0.957; I 2.143 0.164 1.169; O 0.049 -1.131 -1.180; H 0.729 -1.062 -1.850"}}, {"species": "HI", "name": "hydrogen iodide", "formula": "HI", "smiles": "I", "spin": "singlet"}], "run_times": ["search over shapes, conformers and spins, with the learned potential OrbMol-v2, 4 runs (2 to 6 atoms): 10 to 25 s each on 4 vCPUs (AMD EPYC, Intel Xeon).", "PBE0-D3(BJ) relaxations and vibrations, in the DFT code, 4 runs (2 to 6 atoms): 7 to 158 s each on 4 vCPUs (AMD EPYC).", "single points in four functionals, with PBE0's charges and bond orders, in the DFT code, 5 runs (2 to 8 atoms): 8 to 48 s each on 4 vCPUs (AMD EPYC).", "PBE0 single points without and with spin–orbit coupling, in the DFT code, 5 runs (2 to 8 atoms): 3 to 6 s each on 4 vCPUs (AMD EPYC).", "CCSD(T) in a triple-zeta basis, and MP2 in a quadruple-zeta one, in the DFT code, 2 runs (5 to 6 atoms): 12 s each on 8 vCPUs (AMD EPYC).", "CCSD(T) in a triple-zeta basis, and MP2 in a quadruple-zeta one, in the DFT code, 2 runs (2 to 3 atoms): 3 s each on 4 vCPUs (AMD EPYC).", "search for the saddle point, with the learned potential OrbMol-v2 (8 atoms): 85 s on 4 vCPUs (AMD EPYC).", "PBE0-D3(BJ) saddle search and vibrations, in the DFT code (8 atoms): 304 s on 4 vCPUs (AMD EPYC).", "CCSD(T) in a triple-zeta basis, and MP2 in a quadruple-zeta one, in the DFT code (8 atoms): 23 s on 16 vCPUs (AMD EPYC)."]}